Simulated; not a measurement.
{"material": "Tm on ZnTe(001)", "family": "semiconductors under one contact", "design": {"semiconductor": "ZnTe", "face": "(001)", "contact": "Tm"}, "name": "Tm on ZnTe(001)", "semiconductor": "ZnTe", "semiconductor_face": "(001)", "contact": "Tm", "contact_structure": "hcp", "contact_space_group": "P6_3/mmc", "spin": "none, so any magnetic order is left out", "terminating_element": null, "segregated_element": null, "method": "Periodic cells of alternating semiconductor and contact, each with two interfaces and its own orientation of the contact, which takes the strain. The learned potential PET-MAD chose each cell's endings and arrangement. Our DFT code then relaxed all but the semiconductor's middle in r²SCAN (PAW, 480 eV). A barrier joins r²SCAN's Fermi level to the bulk's HSE06 band edges through the electrostatic potential in that middle, with spin–orbit coupling in the valence edge. It and the interface energy are means of the cell's two interfaces. The interface energy is against the bulk semiconductor and the strained contact, whose strain energy is the learned potential's, at the chemical potentials given, which are in the middle of any range that is left free, and against the pure element for any added atoms. That with no reservoir has each cell at the potentials that favour it least, of those that the two crystals allow. A relaxation has settled once its forces are under 0.12 eV/Å and the next step promises under 0.03 eV, or once they are under 0.35 eV/Å and two steps have gained under 0.03 eV.", "check_against_measurements": {"summary": "The calculated electron barriers were compared with 84 published values, for cleanly laid metals and a few silicides on 16 semiconductors, and their difference between two semiconductors under one contact was 0.42 eV off (root mean square), or 0.38 eV without two partly finished cases. Diamond, SiC, GaN and ZnO were then set aside, as their barriers had been 0.6 to 1.2 eV off in separate checks of changing the contact, and on the other eleven it was 0.30 eV off, against 0.58 eV for predicting none, with barriers that were 0.16 eV too low on average, and nearly 0.4 eV on ZnS, ZnTe and CdTe. The difference between two contacts on one III–V crystal was worse than predicting none, and so was that between two nitrides or other such compounds on Si or Ge. On Ge, counting a later comparison, six of the seven contacts that were calculated under 0.35 eV measure 0.49 to 0.60. The ordered alloys, InAs, GaSb, AlSb, AlP, BP, BAs, BeTe, CdSe, the polar faces of CdS, compound contacts on any of these but Si and Ge, hole barriers, interface energies and the effect of changing the face are unchecked.", "properties": {"electron barrier": {"bar": "missed, with an error in a change of 0.42 eV, against a bar of 0.40 and 1.50 for predicting no change, once two partly finished cases are counted", "least_change_taken_as_resolved": "0.45 eV"}}, "failed": {"a barrier's change between two contacts on one III–V crystal": "an error in a change of 0.22 eV, against a bar of 0.40 and 0.17 for predicting no change", "a barrier's change between two nitrides or other such compounds on Si or Ge": "an error in a change of 0.36 eV, against a bar of 0.40 and 0.26 for predicting no change"}}, "notes": ["the 4f electrons of Tm are held in the core, as for a trivalent atom", "every interface is clean and at 0 K; the search lets the outer 3 to 4 Å of each crystal mix, which for a reactive metal can take up most or all of the contact, as that may be only 11 Å thick", "the search is short and can miss the lowest arrangement, and the barriers have no image lowering or band bending", "the k-mesh is shifted to leave out the zone's centre, so states at a band's very edge aren't sampled; a negative barrier means that the Fermi level lies in the band, and its size is rough", "VASP supplied the band edges' small steps from the k-mesh to the true extrema, and the spin–orbit shift", "the learned potential was given Y in place of Tm"], "caution": "Some of these results are doubtful; see the notes after them.", "electron_barrier_eV": 0.6, "hole_barrier_eV": 1.36, "hse06_band_gap_eV": 1.96, "interface_energy_J_per_m2": -1.71, "interface_energy_with_no_reservoir_J_per_m2": -1.27, "values_are": "means over the cells", "cells_without_a_result": 0, "barrier_standard_error_eV": 0.14, "barrier_standard_error_is": "from the difference between a cell's two interfaces", "chemical_potentials_against_the_elements_eV": {"Zn": -0.57, "Te": -0.57, "Tm": 0.0}, "cells": [{"contact_face": "(0001)", "contact_strains_percent": [3.1, -0.8], "area_angstrom2": 56.1, "formula": "Te30Tm27Zn24", "electron_barrier_eV": 0.56, "hole_barrier_eV": 1.4, "interface_energy_J_per_m2": -1.59, "rough_electron_barriers_at_the_semiconductors_upper_and_lower_faces_from_the_field_in_its_middle_eV": [0.71, 0.41], "k_mesh": [6, 4, 1], "largest_force_eV_per_angstrom": 0.069, "relaxation_settled": true, "thickest_mixed_layer_angstrom": 3.7, "contact_atoms": 27, "contact_atoms_over_3.6_angstrom_from_the_semiconductors": 9, "structure_from_the_learned_potential": {"lattice_angstrom": [[4.324, 4.324, 0.0], [-8.647, 4.324, 0.0], [-2.236, 2.932, 42.956]], "species": ["Tm", "Tm", "Tm", "Tm", "Tm", "Te", "Te", "Te", "Tm", "Tm", "Te", "Zn", "Tm", "Tm", "Zn", "Zn", "Te", "Te", "Te", "Zn", "Zn", "Zn", "Te", "Te", "Te", "Zn", "Zn", "Zn", "Te", "Te", "Te", "Zn", "Zn", "Zn", "Te", "Te", "Te", "Zn", "Zn", "Zn", "Te", "Te", "Te", "Zn", "Zn", "Zn", "Te", "Te", "Te", "Zn", "Zn", "Zn", "Te", "Te", "Te", "Zn", "Zn", "Te", "Tm", "Tm", "Tm", "Zn", "Te", "Te", "Te", "Tm", "Te", "Tm", "Tm", "Tm", "Tm", "Tm", "Tm", "Tm", "Tm", "Tm", "Tm", "Tm", "Tm", "Tm", "Tm"], "cartesian_positions_angstrom": [[-3.092, 3.7, -18.053], [-5.548, 6.168, -18.067], [1.089, 4.662, -17.987], [-0.236, 1.672, -17.892], [-2.276, 7.119, -16.529], [-4.458, 4.842, -15.452], [-0.82, 3.948, -15.671], [3.477, 4.237, -15.432], [1.444, 2.057, -14.69], [-3.167, 2.002, -14.741], [-1.918, 6.734, -13.378], [-1.426, 2.647, -12.448], [-4.419, 8.448, -12.309], [-4.311, 4.638, -12.304], [1.849, 2.266, -11.878], [-3.073, 6.566, -10.6], [2.124, 4.469, -10.119], [-2.144, 4.169, -9.99], [-6.451, 4.575, -9.848], [4.138, 4.351, -8.414], [0.048, 4.308, -8.45], [-4.211, 4.277, -8.316], [-4.312, 6.508, -6.904], [-0.002, 2.179, -6.898], [-0.006, 6.43, -6.884], [-2.162, 2.162, -5.35], [-2.162, 6.486, -5.35], [2.162, 2.162, -5.35], [-2.162, 4.324, -3.822], [-6.486, 4.324, -3.822], [2.162, 4.324, -3.822], [0.0, 0.0, -2.293], [0.0, 4.324, -2.293], [-4.324, 4.324, -2.293], [0.0, 2.162, -0.764], [0.0, 6.486, -0.764], [-4.324, 6.486, -0.764], [-2.162, 6.486, 0.764], [2.162, 2.162, 0.764], [-2.162, 2.162, 0.764], [-6.486, 4.324, 2.293], [2.162, 4.324, 2.293], [-2.162, 4.324, 2.293], [0.0, 4.324, 3.822], [-4.324, 4.324, 3.822], [0.0, 0.0, 3.822], [0.0, 6.486, 5.35], [-4.324, 6.486, 5.35], [0.0, 2.162, 5.35], [2.123, 2.23, 6.89], [-2.141, 1.991, 6.898], [-2.144, 6.457, 6.814], [-2.007, 4.266, 8.259], [-6.719, 4.317, 8.383], [2.204, 4.26, 8.66], [-4.362, 4.977, 9.224], [-4.268, 7.356, 10.068], [-4.367, 2.741, 11.237], [-2.199, 5.036, 11.144], [-6.309, 5.149, 11.572], [2.123, 4.991, 11.639], [-4.396, 7.572, 12.442], [-0.088, 2.928, 12.172], [-3.598, 5.275, 13.85], [-7.247, 4.416, 14.569], [2.647, 2.881, 14.969], [-2.602, 1.486, 14.976], [-0.944, 4.205, 14.917], [-4.558, 3.66, 16.251], [-0.075, 1.332, 16.915], [-2.919, 6.441, 16.702], [0.705, 4.76, 18.127], [-4.611, 9.933, 19.992], [-1.983, 7.599, 19.641], [-2.56, 3.832, 19.248], [-5.514, 6.527, 18.611], [2.946, 6.799, 22.889], [-6.675, 7.73, 21.734], [-4.142, 5.242, 21.926], [-0.443, 5.823, 21.852], [-3.311, 8.744, 22.825]]}, "structure_relaxed_in_r2scan": {"lattice_angstrom": [[4.324, 4.324, 0.0], [-8.647, 4.324, 0.0], [-2.311, 2.888, 42.386]], "species": ["Tm", "Tm", "Tm", "Tm", "Tm", "Te", "Te", "Te", "Tm", "Tm", "Te", "Zn", "Tm", "Tm", "Zn", "Zn", "Te", "Te", "Te", "Zn", "Zn", "Zn", "Te", "Te", "Te", "Zn", "Zn", "Zn", "Te", "Te", "Te", "Zn", "Zn", "Zn", "Te", "Te", "Te", "Zn", "Zn", "Zn", "Te", "Te", "Te", "Zn", "Zn", "Zn", "Te", "Te", "Te", "Zn", "Zn", "Zn", "Te", "Te", "Te", "Zn", "Zn", "Te", "Tm", "Tm", "Tm", "Zn", "Te", "Te", "Te", "Tm", "Te", "Tm", "Tm", "Tm", "Tm", "Tm", "Tm", "Tm", "Tm", "Tm", "Tm", "Tm", "Tm", "Tm", "Tm"], "cartesian_positions_angstrom": [[-2.974, 3.802, -17.848], [-5.494, 6.296, -17.876], [1.082, 4.647, -17.832], [-0.234, 1.667, -17.723], [-2.244, 7.317, -16.583], [-4.382, 4.922, -15.38], [-0.739, 3.848, -15.54], [3.34, 4.262, -15.328], [1.484, 1.958, -14.677], [-3.263, 2.057, -14.755], [-1.915, 6.838, -13.418], [-1.535, 2.551, -12.457], [-4.48, 8.358, -12.354], [-4.258, 4.648, -12.316], [1.73, 2.193, -11.862], [-3.242, 6.565, -10.535], [2.104, 4.426, -10.146], [-2.13, 4.189, -9.996], [-6.422, 4.554, -9.891], [4.167, 4.326, -8.481], [0.049, 4.299, -8.459], [-4.2, 4.269, -8.349], [-4.313, 6.496, -6.905], [-0.006, 2.152, -6.905], [-0.001, 6.431, -6.879], [-2.162, 2.162, -5.35], [-2.162, 6.486, -5.35], [2.162, 2.162, -5.35], [-2.162, 4.324, -3.822], [-6.486, 4.324, -3.822], [2.162, 4.324, -3.822], [0.0, 0.0, -2.293], [0.0, 4.324, -2.293], [-4.324, 4.324, -2.293], [0.0, 2.162, -0.764], [0.0, 6.486, -0.764], [-4.324, 6.486, -0.764], [-2.162, 6.486, 0.764], [2.162, 2.162, 0.764], [-2.162, 2.162, 0.764], [-6.486, 4.324, 2.293], [2.162, 4.324, 2.293], [-2.162, 4.324, 2.293], [0.0, 4.324, 3.822], [-4.324, 4.324, 3.822], [0.0, 0.0, 3.822], [0.0, 6.486, 5.35], [-4.324, 6.486, 5.35], [0.0, 2.162, 5.35], [2.12, 2.254, 6.932], [-2.144, 2.01, 6.958], [-2.143, 6.473, 6.844], [-2.053, 4.305, 8.304], [-6.744, 4.328, 8.377], [2.201, 4.275, 8.698], [-4.416, 4.998, 9.303], [-4.292, 7.447, 10.123], [-4.421, 2.7, 11.237], [-2.266, 5.01, 11.211], [-6.391, 5.093, 11.619], [2.072, 4.945, 11.748], [-4.486, 7.454, 12.503], [-0.185, 2.927, 12.08], [-3.471, 5.204, 13.917], [-7.184, 4.381, 14.504], [2.71, 2.798, 15.05], [-2.614, 1.339, 14.931], [-0.929, 3.948, 15.064], [-4.506, 3.607, 16.246], [0.032, 1.123, 16.903], [-2.853, 6.382, 16.658], [0.797, 4.706, 18.072], [-4.555, 9.945, 19.86], [-1.949, 7.724, 19.453], [-2.488, 3.804, 19.071], [-5.489, 6.587, 18.51], [2.94, 6.836, 22.538], [-6.674, 7.803, 21.574], [-4.059, 5.394, 21.586], [-0.413, 5.887, 21.54], [-3.312, 8.875, 22.576]]}}, {"contact_face": "(0001)", "contact_strains_percent": [-0.8, -4.6], "area_angstrom2": 93.5, "formula": "Te48Tm49Zn40", "electron_barrier_eV": 0.64, "hole_barrier_eV": 1.32, "interface_energy_J_per_m2": -1.82, "rough_electron_barriers_at_the_semiconductors_upper_and_lower_faces_from_the_field_in_its_middle_eV": [0.39, 0.89], "k_mesh": [4, 2, 1], "largest_force_eV_per_angstrom": 0.056, "relaxation_settled": true, "thickest_mixed_layer_angstrom": 5.7, "contact_atoms": 49, "contact_atoms_over_3.6_angstrom_from_the_semiconductors": 18, "structure_from_the_learned_potential": {"lattice_angstrom": [[4.324, 4.324, 0.0], [-12.971, 8.647, 0.0], [-3.884, 4.169, 43.397]], "species": ["Tm", "Tm", "Tm", "Tm", "Tm", "Tm", "Tm", "Tm", "Tm", "Te", "Te", "Te", "Te", "Te", "Te", "Tm", "Tm", "Tm", "Tm", "Te", "Tm", "Zn", "Te", "Te", "Zn", "Te", "Te", "Zn", "Tm", "Zn", "Zn", "Zn", "Zn", "Zn", "Zn", "Zn", "Te", "Te", "Te", "Te", "Te", "Zn", "Zn", "Zn", "Zn", "Zn", "Te", "Te", "Te", "Te", "Te", "Zn", "Zn", "Zn", "Zn", "Zn", "Te", "Te", "Te", "Te", "Te", "Zn", "Zn", "Zn", "Zn", "Zn", "Te", "Te", "Te", "Te", "Te", "Zn", "Zn", "Zn", "Zn", "Zn", "Te", "Te", "Te", "Te", "Te", "Zn", "Zn", "Zn", "Zn", "Zn", "Te", "Te", "Te", "Te", "Te", "Tm", "Tm", "Tm", "Zn", "Zn", "Te", "Te", "Zn", "Zn", "Te", "Tm", "Tm", "Tm", "Tm", "Te", "Te", "Te", "Te", "Zn", "Tm", "Tm", "Tm", "Tm", "Tm", "Tm", "Tm", "Tm", "Tm", "Tm", "Tm", "Tm", "Tm", "Tm", "Tm", "Tm", "Tm", "Tm", "Tm", "Tm", "Tm", "Tm", "Tm", "Tm", "Tm", "Tm", "Tm"], "cartesian_positions_angstrom": [[0.02, 7.013, -17.209], [-0.694, 3.745, -17.097], [-8.368, 10.96, -17.494], [-9.184, 7.7, -18.591], [-3.43, 6.155, -17.106], [-11.341, 9.65, -16.77], [-5.854, 8.729, -17.994], [-6.789, 5.304, -17.498], [2.512, 4.575, -15.769], [-5.784, 11.146, -15.892], [-2.868, 3.882, -14.829], [0.32, 2.504, -14.535], [-9.191, 10.145, -14.464], [-2.145, 7.71, -14.723], [-6.06, 7.296, -15.162], [-0.36, 5.437, -13.806], [-11.937, 8.368, -13.45], [-4.175, 9.66, -13.835], [-4.378, 5.789, -13.086], [2.449, 4.898, -12.533], [-8.577, 8.712, -11.808], [-2.086, 6.464, -11.444], [-6.205, 10.619, -11.771], [-6.839, 6.127, -11.348], [-0.212, 4.991, -10.857], [-3.825, 3.591, -10.732], [-11.132, 9.733, -10.511], [-3.995, 7.958, -10.83], [-0.998, 2.244, -10.161], [2.033, 3.711, -10.107], [-6.33, 8.503, -9.905], [-8.374, 8.733, -8.622], [3.803, 4.184, -8.462], [0.255, 4.482, -8.469], [-4.422, 8.723, -8.443], [-4.17, 4.357, -8.302], [-0.062, 2.195, -6.992], [-8.644, 6.544, -6.94], [-8.65, 10.793, -6.897], [0.007, 6.506, -6.854], [-4.292, 6.513, -6.906], [-6.486, 10.809, -5.35], [-2.162, 6.486, -5.35], [-6.486, 6.486, -5.35], [2.162, 2.162, -5.35], [-2.162, 2.162, -5.35], [-10.809, 8.647, -3.822], [-2.162, 8.647, -3.822], [-6.486, 8.647, -3.822], [2.162, 4.324, -3.822], [-2.162, 4.324, -3.822], [-4.324, 8.647, -2.293], [0.0, 4.324, -2.293], [-4.324, 4.324, -2.293], [-8.647, 8.647, -2.293], [4.324, 4.324, -2.293], [-8.647, 6.486, -0.764], [0.0, 6.486, -0.764], [-4.324, 6.486, -0.764], [-8.647, 10.809, -0.764], [0.0, 2.162, -0.764], [-2.162, 6.486, 0.764], [2.162, 2.162, 0.764], [-2.162, 2.162, 0.764], [-6.486, 6.486, 0.764], [-6.486, 10.809, 0.764], [-2.162, 8.647, 2.293], [2.162, 4.324, 2.293], [-2.162, 4.324, 2.293], [-6.486, 8.647, 2.293], [-10.809, 8.647, 2.293], [0.0, 4.324, 3.822], [-8.647, 8.647, 3.822], [4.324, 4.324, 3.822], [-4.324, 4.324, 3.822], [-4.324, 8.647, 3.822], [0.0, 6.486, 5.35], [-8.647, 10.809, 5.35], [0.0, 2.162, 5.35], [-4.324, 6.486, 5.35], [-8.647, 6.486, 5.35], [2.173, 2.086, 6.883], [-6.47, 6.443, 6.787], [-6.512, 10.664, 6.754], [-2.201, 2.336, 6.922], [-2.106, 6.566, 6.902], [-10.973, 8.427, 8.363], [-6.371, 8.572, 8.454], [2.014, 4.292, 8.426], [-2.307, 4.536, 8.583], [-6.494, 4.511, 8.647], [-8.645, 6.784, 9.564], [-4.329, 6.665, 9.771], [2.095, 1.972, 10.367], [-0.408, 3.534, 10.268], [-0.678, 0.695, 10.632], [-8.498, 9.111, 11.564], [-4.269, 9.099, 11.847], [-6.035, 5.864, 12.12], [1.482, 4.419, 11.905], [-3.401, 2.771, 11.903], [-0.617, 2.435, 13.051], [-9.118, 11.424, 13.433], [-9.004, 7.145, 13.902], [-4.867, 7.582, 14.426], [-2.506, 5.703, 14.793], [-11.414, 9.206, 14.266], [-6.718, 5.223, 15.302], [1.436, 4.277, 14.691], [-7.146, 9.483, 14.744], [-3.912, 2.924, 14.875], [-6.946, 11.489, 16.823], [-4.501, 9.195, 17.69], [-10.3, 10.633, 16.8], [-0.806, 4.106, 16.733], [-0.731, 0.948, 16.517], [-1.893, 7.225, 17.577], [-7.542, 7.925, 17.149], [-4.705, 5.708, 17.664], [-2.091, 4.789, 19.949], [1.199, 6.145, 18.888], [-4.135, 7.341, 20.845], [-5.29, 3.926, 20.847], [-6.67, 9.854, 20.228], [-7.442, 6.476, 20.436], [-9.006, 12.319, 19.61], [-9.949, 8.819, 19.852], [0.653, 2.746, 19.476], [-3.051, 4.332, 23.305], [0.118, 5.344, 22.327], [-5.847, 6.261, 23.685], [-2.123, 7.479, 24.071], [-8.334, 8.705, 23.231], [-4.979, 9.653, 23.332], [-10.668, 11.119, 22.55], [-7.388, 12.132, 22.976], [-1.116, 1.671, 22.082]]}, "structure_relaxed_in_r2scan": {"lattice_angstrom": [[4.324, 4.324, 0.0], [-12.971, 8.647, 0.0], [-3.977, 4.216, 42.572]], "species": ["Tm", "Tm", "Tm", "Tm", "Tm", "Tm", "Tm", "Tm", "Tm", "Te", "Te", "Te", "Te", "Te", "Te", "Tm", "Tm", "Tm", "Tm", "Te", "Tm", "Zn", "Te", "Te", "Zn", "Te", "Te", "Zn", "Tm", "Zn", "Zn", "Zn", "Zn", "Zn", "Zn", "Zn", "Te", "Te", "Te", "Te", "Te", "Zn", "Zn", "Zn", "Zn", "Zn", "Te", "Te", "Te", "Te", "Te", "Zn", "Zn", "Zn", "Zn", "Zn", "Te", "Te", "Te", "Te", "Te", "Zn", "Zn", "Zn", "Zn", "Zn", "Te", "Te", "Te", "Te", "Te", "Zn", "Zn", "Zn", "Zn", "Zn", "Te", "Te", "Te", "Te", "Te", "Zn", "Zn", "Zn", "Zn", "Zn", "Te", "Te", "Te", "Te", "Te", "Tm", "Tm", "Tm", "Zn", "Zn", "Te", "Te", "Zn", "Zn", "Te", "Tm", "Tm", "Tm", "Tm", "Te", "Te", "Te", "Te", "Zn", "Tm", "Tm", "Tm", "Tm", "Tm", "Tm", "Tm", "Tm", "Tm", "Tm", "Tm", "Tm", "Tm", "Tm", "Tm", "Tm", "Tm", "Tm", "Tm", "Tm", "Tm", "Tm", "Tm", "Tm", "Tm", "Tm", "Tm"], "cartesian_positions_angstrom": [[-0.058, 7.122, -16.91], [-0.687, 3.877, -16.759], [-8.606, 11.084, -17.047], [-9.251, 7.736, -18.106], [-3.431, 6.247, -16.915], [-11.542, 9.7, -16.304], [-5.959, 8.81, -17.82], [-6.81, 5.342, -17.337], [2.341, 4.934, -15.603], [-6.024, 11.053, -15.56], [-2.93, 4.024, -14.643], [0.268, 2.668, -14.204], [-9.32, 9.85, -14.092], [-2.331, 7.826, -14.481], [-6.099, 7.265, -15.142], [-0.524, 5.614, -13.53], [-12.234, 8.311, -13.276], [-4.653, 9.425, -13.496], [-4.683, 5.688, -12.95], [2.296, 4.95, -12.401], [-8.89, 8.6, -11.445], [-2.46, 5.696, -10.965], [-6.603, 10.685, -11.444], [-7.152, 6.038, -11.246], [-0.124, 4.958, -10.745], [-4.3, 3.385, -10.797], [-11.419, 9.872, -10.356], [-4.073, 7.776, -11.051], [-1.381, 2.404, -10.055], [1.787, 3.819, -9.611], [-6.315, 8.328, -9.942], [-8.252, 8.676, -8.425], [3.899, 4.346, -8.482], [-0.539, 4.562, -8.294], [-4.424, 8.56, -8.455], [-3.146, 4.387, -8.377], [-0.045, 2.228, -6.894], [-8.638, 6.45, -6.928], [-8.631, 10.86, -6.918], [0.041, 6.646, -6.85], [-4.253, 6.4, -6.92], [-6.486, 10.809, -5.35], [-2.162, 6.486, -5.35], [-6.486, 6.486, -5.35], [2.162, 2.162, -5.35], [-2.162, 2.162, -5.35], [-10.809, 8.647, -3.822], [-2.162, 8.647, -3.822], [-6.486, 8.647, -3.822], [2.162, 4.324, -3.822], [-2.162, 4.324, -3.822], [-4.324, 8.647, -2.293], [0.0, 4.324, -2.293], [-4.324, 4.324, -2.293], [-8.647, 8.647, -2.293], [4.324, 4.324, -2.293], [-8.647, 6.486, -0.764], [0.0, 6.486, -0.764], [-4.324, 6.486, -0.764], [-8.647, 10.809, -0.764], [0.0, 2.162, -0.764], [-2.162, 6.486, 0.764], [2.162, 2.162, 0.764], [-2.162, 2.162, 0.764], [-6.486, 6.486, 0.764], [-6.486, 10.809, 0.764], [-2.162, 8.647, 2.293], [2.162, 4.324, 2.293], [-2.162, 4.324, 2.293], [-6.486, 8.647, 2.293], [-10.809, 8.647, 2.293], [0.0, 4.324, 3.822], [-8.647, 8.647, 3.822], [4.324, 4.324, 3.822], [-4.324, 4.324, 3.822], [-4.324, 8.647, 3.822], [0.0, 6.486, 5.35], [-8.647, 10.809, 5.35], [0.0, 2.162, 5.35], [-4.324, 6.486, 5.35], [-8.647, 6.486, 5.35], [2.193, 2.085, 6.924], [-6.484, 6.424, 6.8], [-6.507, 10.74, 6.76], [-2.208, 2.34, 6.974], [-2.098, 6.548, 6.934], [-10.724, 8.425, 8.416], [-6.397, 8.613, 8.345], [2.08, 4.293, 8.442], [-2.399, 4.549, 8.605], [-6.506, 4.492, 8.645], [-8.395, 6.813, 9.763], [-4.497, 6.854, 9.753], [1.851, 1.986, 10.368], [-0.745, 3.392, 10.445], [-0.775, 0.589, 10.703], [-8.588, 9.142, 11.626], [-4.319, 9.031, 11.955], [-6.463, 7.047, 12.041], [1.288, 4.335, 11.884], [-3.229, 2.682, 11.992], [-0.433, 2.234, 13.098], [-9.328, 11.385, 13.35], [-8.852, 7.064, 14.002], [-4.923, 7.617, 14.615], [-2.596, 5.651, 14.814], [-11.4, 8.907, 14.274], [-6.728, 5.214, 15.454], [1.406, 4.092, 14.718], [-7.22, 9.438, 14.732], [-3.638, 2.754, 15.01], [-6.93, 11.368, 16.817], [-4.438, 9.173, 17.791], [-10.292, 10.494, 16.666], [-0.824, 4.036, 16.659], [-0.752, 0.84, 16.466], [-1.908, 7.076, 17.501], [-7.53, 7.963, 17.186], [-4.75, 5.679, 17.72], [-2.048, 4.758, 19.908], [1.177, 6.162, 18.712], [-4.154, 7.335, 20.721], [-5.299, 3.918, 20.615], [-6.696, 9.822, 20.036], [-7.447, 6.499, 20.387], [-8.992, 12.309, 19.42], [-9.98, 8.769, 19.652], [0.7, 2.716, 19.166], [-3.087, 4.352, 23.032], [0.177, 5.472, 22.175], [-5.93, 6.247, 23.446], [-2.269, 7.462, 23.618], [-8.386, 8.797, 22.827], [-5.038, 9.685, 22.925], [-10.782, 11.16, 22.104], [-7.456, 12.201, 22.561], [-1.111, 1.732, 21.675]]}}], "notes_on_the_results": {"known_limit": "Where our DFT code holds a lanthanide's 4f shell in the core, it uses pslibrary's PAW files with an added f projector. That projector was set by agreement with VASP, so a repeat in VASP isn't wholly independent. ", "notes": ["in cells 1 and 2 the two interfaces together are rich in the semiconductor's anions, as the search could choose among a face's endings and add atoms; a real contact with fewer to draw on could have another barrier", "in all of its cells the two crystals have mixed, so the interface isn't abrupt: the barrier there is that of the mixed layer found, and not of the contact's own crystal and face, and the interface energy includes the heat of that reaction, as far as this thin cell and short search let it go", "the search could add or remove atoms at the chemical potentials given, as if from a reservoir, and the interface energy includes what that gained; had the two crystals been their only source, with pure elements left over, the same cells would give −1.27 J/m², or less if those elements reacted in turn", "in cells 1 and 2 the thin contact has sheared, changed its structure or lost its order, as most atoms in its middle have left its crystal's sites, and the interface energy includes what that gained", "the learned potential has this contact's own cell up to 4% from r²SCAN's, so its choice of cells, and the strain energy that the interface energy rests on, are less sure", "the calculated gap is 0.2 to 0.4 eV narrower than the measured one"]}, "run_times": ["structure search with the learned potential PET-MAD, 2 runs (81 to 137 atoms): 274 to 426 s each on 16 vCPUs (Intel Xeon).", "r²SCAN relaxation in our DFT code, 2 runs (81 to 137 atoms): 133 to 605 s each on 16 vCPUs (AMD EPYC).", "r²SCAN single point in our DFT code (81 atoms): 864 s on 16 vCPUs (AMD EPYC).", "r²SCAN single point in our DFT code (137 atoms): 162 s on 60 vCPUs (Intel Xeon)."]}